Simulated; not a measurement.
{"property": "capture of carriers at a defect's level", "host": "wurtzite AlN", "formula": "AlN", "space_group": "P6_3mc", "defect": "Be on a site of Al next to a vacancy of N", "symbol": "Be_Al–v_N", "level": "(+2/+1)", "series": ["Capture at the levels of Be_Al–v_N in wurtzite AlN", "Capture at the (+2/+1) level of Be_Al in wurtzite AlN, alone and with a neighbouring defect", "Capture at the (+2/+1) level of v_N in wurtzite AlN, alone and with a neighbouring defect"], "method": "Every value is calculated by DFT, and not measured, in our plane-wave PAW DFT code. Each is under its method's name: the screened hybrid HSE06; DD-r²SCAN, which is r²SCAN with a share of 1/ε∞ = 0.236 of unscreened exact exchange; the middle-range hybrid HISS; or plain r²SCAN, whose gap is too narrow. The cell has 160 sites, on r²SCAN's lattice, with one mean-value k-point and smooth cutoffs centred on 480 eV (HSE06 and HISS) and 510 eV (DD-r²SCAN and r²SCAN). Each charge's start came from a search of many sites, shapes and spins in r²SCAN and HSE06, on an earlier build. HSE06 relaxed those starts. To find two states that a downhill path joins, one charge's structure is then given the other charge and relaxed. Each method relaxed both states at those spins, and followed each along the line through the minima, with closed shells kept unpolarised. Lower electronic states were searched for at both minima's structures, and not at the other points. The points take a looser SCF tolerance than the default, which moved a test's energy by under 0.2 meV. Where the carrier leaves its orbital on the defect, the difference of the two curves is extended as a straight line. Levels have Kumagai and Oba's correction (Phys. Rev. B 89, 195205), and count from that method's own band edges. The ions beyond the cell are added, as a second vibration that a point charge displaces, to the relaxation energies, Huang–Rhys factors, light, barriers and cross-sections. Cross-sections follow Alkauskas, Yan and Van de Walle (Phys. Rev. B 90, 075202), on each method's anharmonic curves. All take HSE06's electron–phonon coupling with the bands within 26 meV of the edge, uncorrected for the cell's charge, and a point charge's Sommerfeld factor at HSE06's harmonic mean mass. That analysis is by our own code. There is no spin–orbit coupling, dispersion term, vibrational entropy or narrowing of the gap by vibrations.", "lab_check": {"result": "This kind missed most of the marks that were set before it was compared with measurements. Only its levels passed. The figures are HSE06's, mostly for Si, Ge and GaN, and no gate oxide or silicon nitride was checked.", "levels": "Passed in HSE06 and DD-r²SCAN, and missed in the other two. 55 of 57 were found, and missed by 0.13 eV on average (10% of the gap), and by up to 0.67. DD-r²SCAN's missed by 0.13, HISS's by 0.18 and r²SCAN's by 0.28. Differences within a host missed by 0.14 eV, which is 90% of their mean size, though those over 0.2 eV had the right sign in 93% of pairs. The only three in oxides (Ga₂O₃ and ZnO) were all about 0.4 eV too shallow (34 to 71% of their depth). HSE06's gaps of GaN and AlN are 8% too narrow, and the other hybrids' 5 to 16% too wide. Oxides' gaps may be further off.", "relaxation_energies": "Missed. 20 were too large by 0.17 eV on average (53% of the measured mean), as an offset and not a factor, and the other hybrids' were larger still. In GaN about 0.07 eV of that comes from how the measured ones are defined. Changes within a host were good to 28%, and those over 0.1 eV had the right sign in 96% of pairs. Ten phonon energies were 37% too low, largely as they leave out the ions beyond the cell.", "light": "Missed. All 16 energies were too low, by 0.45 eV on average (17%; DD-r²SCAN's missed by 12% and HISS's by 11%) and by up to 1.3 in ZnO, though changes over 0.2 eV within a host all had the right sign. Ten widths in GaN were within 11% on average, but their order was unreliable.", "cross_sections": "Missed badly. 30 of 44 got a value. The 16 that release under three times their relaxation energy were off by a median factor of 10, and by up to 10⁵. The other 14 were off by a median factor of about 6,000, and by up to 10¹⁰ or more, nearly all too low, as were all 7 at attractive centres.", "barriers": "Missed. The cross-sections' own had a value for only 11, which missed by 0.02 eV on average, or as much as their size. Of the 16 classical barriers on the curves, 8 were under 0.1 eV, and the rest were 0.12 to 2.3 eV. So a high barrier or a small cross-section here doesn't show that the real capture is slow."}, "known_error": "A random sample, of 69 levels of 25 defects, was repeated in HSE06 in a cell about twice as large, at one k-point. In gaps over 2 eV the levels moved by 0.3% of the gap on average, the relaxation energies by 1.5% of their mean and the barriers by 5% of theirs. In narrower gaps those were 1.3%, 7% and 27%, the last mostly in a few cases. Cross-sections typically moved under twofold, but at worst by over 10⁵ (in Ge). By the later, fuller set of those repeats, about one in nine distances between the minima, and one in seven Huang–Rhys factors, moved by 10% or more. Searching 26 crossings in all coordinates changed their barriers by about 20% of their mean, and lowered 5 by over 0.1 eV. In a small cell, VASP's HSE06 repeated 172 sums of the two relaxation energies to 0.3% of their mean in the wider gaps, and to 0.5% in the narrower. In one more it ended in another electronic state, and was 55% higher. A barrier that rests on an extended curve is rough. Searching 61 defects again, with three times the random moves, found a lower state at 7 of their 183 stable charges (4%).", "definitions": "Q is the mass-weighted distance along the straight line from the higher charge's minimum (x = 0) to the lower's (x = 1). A charge's relaxation energy is its energy at the other's structure above its own minimum. Its phonon energy is from the cell's curvature along Q about that minimum, and its Huang–Rhys factor counts the phonons in its relaxation. A barrier on the curves is the least classical energy at which the two states meet, with the carrier at its band's edge. Tunnelling or a crossing off the line can make a real activation energy far lower, and a repulsive centre's field adds to it. Marcus's is (released − λ)²/4λ, for the mean relaxation energy λ, where the two are within twofold. A capture is inverted if it releases more than the final charge's relaxation energy. Light's energies are vertical ones, between the level and that band's edge. They're given where they lie in the gap and both charges keep the carrier on the defect, and don't show that it glows. A width is at half height, for a Gaussian. It takes one vibration along the line for all those in the cell, and so is narrower than they would give wherever soft and stiff ones both take part. A cross-section is for direct capture by many phonons alone, into one final structure, and is the coefficient over √(3kT/m), with the density-of-states mass. It leaves out capture through excited or hydrogen-like states, other vibrations, Auger capture and light, so a real one can be far larger. The carrier is taken to be in its band, though many oxides trap holes by themselves. A host's atom between the sites, with an empty site beside it, has sometimes just swung aside by about 1 Å, with its bonds whole. A small v is a vacancy.", "band_gap_eV": {"HSE06": 5.59, "DD-r²SCAN": 6.65, "HISS": 6.62, "r²SCAN": 4.91}, "level_above_valence_band_eV": {"HSE06": 1.59, "DD-r²SCAN": 2.05, "HISS": 2.1, "r²SCAN": 0.94}, "distance_between_the_minima_u½Å": {"HSE06": 3.02, "DD-r²SCAN": 2.96, "HISS": 2.93, "r²SCAN": 3.02}, "longest_move_of_an_atom_Å": {"HSE06": 0.38, "DD-r²SCAN": 0.38, "HISS": 0.37, "r²SCAN": 0.4}, "part_of_each_relaxation_energy_from_ions_beyond_the_cell_eV": 0.2, "states": [{"charge": 2, "net_spin_μB": 0, "structure_in_HSE06": "One Be lies 0.49 Å from a 4-fold site of Al, with 3 N at 1.69 to 1.70 Å. A 4-fold site of N is empty, 2.38 Å from the Be. Of the host's other atoms, these have drawn together: Al–N from 3.08 to 2.22 Å.", "relaxation_energy_eV": {"HSE06": 1.27, "DD-r²SCAN": 1.34, "HISS": 1.38, "r²SCAN": 1.2}, "phonon_energy_meV": {"HSE06": 33, "DD-r²SCAN": 34, "HISS": 35, "r²SCAN": 32}, "Huang_Rhys_factor": {"HSE06": 35.0, "DD-r²SCAN": 35.0, "HISS": 36.0, "r²SCAN": 33.0}}, {"charge": 1, "net_spin_μB": 1, "structure_in_HSE06": "One Be lies 0.45 Å from a 4-fold site of Al, with 3 N at 1.70 Å. A 4-fold site of N is empty, 2.34 Å from the Be.", "relaxation_energy_eV": {"HSE06": 1.34, "DD-r²SCAN": 1.36, "HISS": 1.39, "r²SCAN": 1.3}, "phonon_energy_meV": {"HSE06": 35, "DD-r²SCAN": 36, "HISS": 37, "r²SCAN": 35}, "Huang_Rhys_factor": {"HSE06": 34.0, "DD-r²SCAN": 34.0, "HISS": 34.0, "r²SCAN": 33.0}}], "electron_capture": {"reaction": "Be_Al–v_N(+2) + e⁻ → Be_Al–v_N(+1)", "centre": "attractive", "energy_released_eV": {"HSE06": 4.0, "DD-r²SCAN": 4.6, "HISS": 4.52, "r²SCAN": 3.97}, "barrier_rests_on_an_extended_curve_in": "HISS", "barrier_on_the_curves_eV": {"DD-r²SCAN": "over 2.5", "HISS": "over 2.5", "r²SCAN": "over 2.5"}, "Marcus's_barrier_eV": {"HSE06": 1.4, "DD-r²SCAN": 1.97, "HISS": 1.77, "r²SCAN": 1.48}, "emitted_light_eV": {"HSE06": 2.67, "DD-r²SCAN": 3.24, "HISS": 3.13, "r²SCAN": 2.67}, "its_width_at_0_K_eV": {"HSE06": 0.55, "DD-r²SCAN": 0.56, "HISS": 0.57, "r²SCAN": 0.54}, "absorbed_light_that_frees_the_carrier_eV": {"HSE06": 5.27, "DD-r²SCAN": 5.94, "HISS": 5.9}, "doubts_on_the_cross_section": "An attractive centre often captures much faster through its hydrogen-like states.", "direct_multiphonon_cross_section_at_300_K_cm²": {"HSE06": "under 1e-24", "DD-r²SCAN": "under 1e-24", "HISS": "under 1e-24", "r²SCAN": "under 1e-24"}, "in_HSE06": {"coupling_eV_per_u½Å": 0.1, "coupling_taken_at": "Be_Al–v_N(+1)", "Sommerfeld_factor_at_300_K": 22.0}}, "hole_capture": {"reaction": "Be_Al–v_N(+1) + h⁺ → Be_Al–v_N(+2)", "centre": "repulsive", "energy_released_eV": {"HSE06": 1.59, "DD-r²SCAN": 2.05, "HISS": 2.1, "r²SCAN": 0.94}, "barrier_on_the_curves_eV": {"HSE06": 0.03, "r²SCAN": 0.02}, "Marcus's_barrier_eV": {"HSE06": 0.02, "DD-r²SCAN": 0.09, "HISS": 0.09, "r²SCAN": 0.02}, "emitted_light_eV": {"HSE06": 0.32, "DD-r²SCAN": 0.71, "HISS": 0.71}, "its_width_at_0_K_eV": {"DD-r²SCAN": 0.56}, "absorbed_light_that_frees_the_carrier_eV": {"HSE06": 2.93, "DD-r²SCAN": 3.4, "HISS": 3.49, "r²SCAN": 2.24}, "direct_multiphonon_cross_section_at_300_K_cm²": {"HSE06": 5.1e-20, "DD-r²SCAN": 5.6e-21, "HISS": 6.2e-21, "r²SCAN": 5.3e-20}, "its_range_among_the_hybrids_in_decades": 1.0, "in_HSE06": {"coupling_eV_per_u½Å": 0.0019, "coupling_taken_at": "Be_Al–v_N(+2)", "Sommerfeld_factor_at_300_K": 0.0011, "coefficient_at_300_K_cm³_per_s": 4.7e-13, "cross_section_cm²": {"150 K": 5.8e-21, "450 K": 1.4e-19}, "its_activation_energy_near_300_K_eV": 0.07}}, "agreement_between_methods": {"the_level_lies": {"in the gap's lower half": "HSE06, DD-r²SCAN, HISS and r²SCAN"}, "the_lower_barrier_on_the_curves_is": {"the hole's": "HSE06, DD-r²SCAN, HISS and r²SCAN"}, "the_electron's_capture_is": {"inverted": "HSE06, DD-r²SCAN, HISS and r²SCAN"}, "the_hole's_capture_is": {"inverted": "HSE06, DD-r²SCAN and HISS", "not inverted": "r²SCAN"}, "range_of_λ_among_the_hybrids_as_percent_of_its_mean": 6}, "atoms_in_HSE06": {"orbital_that_takes_the_carrier": "By Löwdin's projections at x = 0.5 and one k-point, which can make like atoms differ, it has 24% on Al1 (mostly p), 24% on Al2 (mostly p) and 11% on Al3 (mostly p), and 3% on the half of the atoms that is furthest from the defect.", "bonds_and_near_distances_that_change_most_Å_from_+2_to_+1": ["Al3–Al2 3.989 → 3.449", "Al3–Al1 3.986 → 3.449", "Al3–N7 2.218 → 2.709", "Al2–Al1 3.805 → 3.343", "Al4–Al3 2.638 → 2.861", "Al5–N7 2.015 → 1.937", "Al2–N6 1.799 → 1.841", "Al1–N5 1.798 → 1.840", "Al2–N4 1.811 → 1.852"], "shortest_distances_between_a_vacancy's_neighbours_Å": ["Al–Al 3.80 → 3.34 (3.11 in the perfect crystal)", "Al–Al 3.99 → 3.45 (3.07 in the perfect crystal)", "Al–Al 3.99 → 3.45 (3.07 in the perfect crystal)", "Al–Be 3.84 → 3.61 (3.11 in the perfect crystal)", "Al–Be 3.85 → 3.61 (3.11 in the perfect crystal)", "Al–Be 4.05 → 3.72 (3.07 in the perfect crystal)"], "columns": "atom | place at x = 0, in Å from the defect's middle | move to x = 1, in Å | moments at x = 0 and 1, in μB | Bader charges likewise", "nearest_atoms": ["Be1 | 0.97 0.56 0.38 | -0.03 -0.02 -0.01 | 0.00 0.04 | 1.71 1.71", "N1 | 0.60 2.05 -0.34 | 0.01 0.01 0.00 | 0.00 0.01 | -2.49 -2.49", "N2 | 2.07 -0.51 -0.34 | 0.01 0.00 0.00 | 0.00 0.01 | -2.49 -2.49", "N3 | 0.59 0.34 2.02 | 0.01 0.00 0.01 | 0.00 0.01 | -2.49 -2.50", "Al1 | -0.97 -2.75 0.34 | -0.02 0.25 -0.09 | 0.00 0.21 | 2.42 2.12", "Al2 | -2.87 0.54 0.34 | 0.21 -0.15 -0.09 | 0.00 0.21 | 2.42 2.12", "Al3 | -0.97 -0.56 -2.99 | -0.01 -0.01 0.38 | 0.00 0.13 | 2.46 2.34", "N4 | -2.52 0.33 2.10 | 0.00 0.00 -0.01 | 0.00 0.03 | -2.48 -2.49", "N5 | 0.59 -3.27 -0.40 | -0.02 0.03 0.01 | 0.00 0.02 | -2.48 -2.48", "N6 | -2.53 2.15 -0.40 | 0.01 -0.03 0.01 | 0.00 0.02 | -2.48 -2.48", "N7 | -0.97 -0.56 -5.21 | 0.00 0.00 -0.11 | 0.00 0.00 | -2.51 -2.49", "Al4 | 0.67 0.39 -4.83 | -0.06 -0.04 0.03 | 0.00 0.00 | 2.48 2.48", "Al5 | -0.97 -0.56 -7.23 | 0.00 0.00 -0.03 | 0.00 0.00 | 2.48 2.48"]}, "curves_in_HSE06": {"columns": "x | Q in u½Å | the cell's energy in eV above its own minimum, of Be_Al–v_N(+2) | of Be_Al–v_N(+1). Brackets mark a point that the curve leaves out, as one charge's electrons are changing their state there or before it, and a dash one that wasn't obtained.", "points": ["-1.20 | -3.63 | 2.687 | (5.910)", "-0.96 | -2.89 | 1.469 | 4.390", "-0.68 | -2.06 | 0.648 | 3.118", "-0.36 | -1.08 | 0.160 | 2.031", "0.00 | 0.00 | 0.000 | 1.136", "0.25 | 0.75 | 0.069 | 0.663", "0.50 | 1.51 | 0.271 | 0.308", "0.75 | 2.26 | 0.603 | 0.081", "1.00 | 3.02 | 1.070 | 0.000", "1.33 | 4.02 | 1.902 | 0.160", "1.64 | 4.94 | 2.859 | 0.618", "1.94 | 5.87 | (3.908) | 1.412", "2.26 | 6.82 | – | 2.593"]}, "host_crystal": {"primitive_cell_Å": ["3.1071 0.0000 0.0000", "-1.5536 2.6908 0.0000", "0.0000 0.0000 4.9789"], "supercell_matrix": [[-4, 0, 0], [1, -2, 2], [2, 5, 0]], "nearest_image_Å": 12.4, "means_over_directions_in_r²SCAN": {"optical_permittivity": 4.24, "static_permittivity": 8.23, "mean_longitudinal_optical_phonon_meV": 113}, "masses_of_one_band_and_valley_in_HSE06": {"electron": {"density_of_states": 0.3, "harmonic_mean": 0.3}, "hole": {"density_of_states": 1.6, "harmonic_mean": 0.64}}}, "run_times": ["HSE06 relaxation and search for lower electronic states in our DFT code, 3 runs (159 atoms): 14 to 20 s each on one H100.", "HSE06 in our DFT code: both charges' relaxations, the points of both curves, and the searches for lower electronic states (159 atoms): 102 s on one H100.", "HSE06 relaxation of the perfect supercell, and band edges in the primitive cell, in our DFT code (160 atoms): 16 s on one H200.", "HSE06 electron–phonon couplings with the band edges in our DFT code (159 atoms): 82 s on one H100.", "DD-r²SCAN in our DFT code: both charges' relaxations, the points of both curves, and the searches for lower electronic states (159 atoms): 130 s on one H100.", "DD-r²SCAN relaxation of the perfect supercell, and band edges in the primitive cell, in our DFT code (160 atoms): 17 s on one H200.", "HISS in our DFT code: both charges' relaxations, the points of both curves, and the searches for lower electronic states (159 atoms): 184 s on one H100.", "HISS relaxation of the perfect supercell, and band edges in the primitive cell, in our DFT code (160 atoms): 34 s on one H200.", "r²SCAN in our DFT code: both charges' relaxations, the points of both curves, and the searches for lower electronic states (159 atoms): 430 s on 32 vCPUs (AMD EPYC 9755).", "r²SCAN relaxation of the perfect supercell, and band edges in the primitive cell, in our DFT code (160 atoms): 12 s on one H200."]}